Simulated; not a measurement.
{"formula": "Ce2SnS5", "space_group": "Pbam", "property": "electric field gradients and quadrupole couplings", "method": {"name": "r²SCAN", "program": "dft", "known_error": "In our tests on 74 crystals, none a known magnet or with a U, 83 quadrupole couplings lay typically 10% from the measured ones, but small ones can be far off, and in four salts with nearly degenerate d orbitals Fe's Mössbauer splittings were mostly 1.6 to 3 times too large."}, "notes": ["The gradients are for atoms at rest. Vzz is the tensor's principal value of largest size. A coupling is the size of eQVzz/h, for the isotope's tabulated quadrupole moment Q (Stone, IAEA, INDC(NDS)-0833, 2021). A site's number counts its element's sites in the structure's order.", "Spin–orbit coupling is left out, which can move the gradients at and beside Ce and Sn. In our tests it moved some heavy elements' by next to nothing, and Bi's in Bi₂Se₃ by over half.", "The remaining notes are on the crystal's structure and ground state.", "r²SCAN leaves the 4f electron of trivalent Ce at the Fermi level, which can make an insulator a metal. A partly filled 4f shell has several states in r²SCAN, and a calculation can end in one that is up to 0.1 eV per atom above the lowest.", "r²SCAN can give a metal moments that are too large, or that the real one lacks, and can choose the wrong order."], "caution": "Some of these results are doubtful; see the notes after them.", "structure": {"cell": {"a": 7.896, "b": 11.331, "c": 3.975}, "sites": [["Ce", "4g", 0.0644, 0.33, 0], ["Sn", "2b", 0, 0, 0.5], ["S", "2d", 0, 0.5, 0.5], ["S", "4g", 0.1844, 0.0751, 0], ["S", "4h", 0.151, 0.7995, 0.5]], "relaxed_in": "r²SCAN", "starting_structure": "a calculated one from the Materials Project"}, "values": {"sites": {"Ce": {"Vzz_1e21_V_per_m2": null}, "Sn": {"Vzz_1e21_V_per_m2": 3.41, "asymmetry": 0.17}, "S1": {"Vzz_1e21_V_per_m2": -3.42, "asymmetry": 0.27, "isotope": "33S", "quadrupole_coupling_size_MHz": 5.74, "highest_NQR_line_MHz": 2.9}, "S2": {"Vzz_1e21_V_per_m2": 8.5, "asymmetry": 0.95, "Vzz_axis": "along c", "isotope": "33S", "quadrupole_coupling_size_MHz": 14.3, "highest_NQR_line_MHz": 8.13}, "S3": {"Vzz_1e21_V_per_m2": 5.86, "asymmetry": 0.19, "Vzz_axis": "towards a neighbouring Sn", "isotope": "33S", "quadrupole_coupling_size_MHz": 9.84, "highest_NQR_line_MHz": 4.95}}}, "ground_state": {"method": "r²SCAN", "program": "dft", "energy_above_hull_meV_per_atom": 0, "magnetic_order": "ferromagnetic", "kind_of_order_is_decided_in_this_method": false}, "notes_on_the_results": {"notes": ["In 10²¹ V/m², Vzz comes out as +7.83 (asymmetry 0.33) at Ce. That isn't given as a value, since the f shell may be partly filled, and this calculation can't be relied on for which of its orbitals are filled.", "By Löwdin's projections, S1's p orbital along the axis of Vzz holds 1.65 electrons, and the two across it 1.51 each on average; S2's p orbital along the axis of Vzz holds 1.41 electrons, and the two across it 1.61 each on average; S3's p orbital along the axis of Vzz holds 1.46 electrons, and the two across it 1.62 each on average. These counts move charge from anions to cations, so they compare only between sites with like neighbours, and to about 0.03 electron. In our tests such counts followed large changes of a gradient, but not always those of about 10%.", "At Sn, a coarser mesh of k-points may change the gradient by up to a quarter, or by 0.04 × 10²¹ V/m² where it is small.", "The gradients are those of the magnetic state, whose order, uneven filling of the orbitals or slight distortion can give a site a gradient or an asymmetry that the structure's symmetry forbids. Where it makes a site's atoms differ, the largest is given. Vzz runs from −3.42 to −3.27 at S1 and from +3.28 to +3.41 at Sn. An NQR line leaves out the hyperfine field of that order, which would split it.", "Where the asymmetry is near 1, Vzz's sign and axis say little.", "The remaining notes are on the crystal's structure and ground state.", "The magnetic order is undecided, since no other order was obtained on this structure."]}, "run_times": {"this_property": ["r²SCAN single point with electric field gradients, 2 runs (64 atoms, spin-polarised): 31 min (80 k-points) and 70 min (54 k-points) on 32 vCPUs.", "r²SCAN single point (64 atoms, 80 k-points, spin-polarised): 78 min on 32 vCPUs (Intel Xeon).", "Together these used 95 vCPU-hours."]}}